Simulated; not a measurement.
{"fragment": "I", "formula": "I", "covered_by": "I*, 10 in the cell, or 6.8 a nm²", "face": "θ-CuAl₂(001)", "about": "Part of a network of reactions for the thermal atomic layer deposition of CuAl2 on itself. The slab was cut from the crystal at rev-vdW-DF2's lattice (a = 6.044, c = 4.870 Å), and is 7.1 Å thick, with its lowest 55% of atoms held and Al outermost. In rev-vdW-DF2 it had the lowest surface energy of 29 endings of 9 low-index faces that aren't polar, each in its smallest cell, at chemical potentials midway between those of the film's equilibria with its two neighbouring solids. In rev-vdW-DF2's tests of this slab with Cl, CO and an adatom, a finer k-mesh than the energies' moved an energy of adsorption by up to 0.07 eV (5.8%), a wider cell (where the site was the same) by 0.02 eV (1.8%), and more held layers by 0.10 eV (8.0%), where the percentages are of those energies' mean size. The film is taken to be this form of the crystal, though it may grow in another, or be amorphous.", "method": "Plane-wave PAW DFT in our DFT code. rev-vdW-DF2 made the structures and vibrations, from starts that learned potentials proposed, and r²SCAN+rVV10, optB88-vdW and RPBE are single points on those structures. optB88-vdW is close kin to rev-vdW-DF2, so their agreement shows little. RPBE has no dispersion, so it binds large fragments too weakly, to the slab and to each other. A star marks what is adsorbed. Energies are electronic, with no zero-point energy unless they say so. PET-MAD ran with D3 dispersion. The slab is Al64Cu24, with its lowest 48 atoms held, in a cell of 1.46 nm² by 22.5 Å, with a dipole correction. Its k-mesh is 3×3 for structures and 3×3 for energies, which are extrapolated from a Gaussian smearing of 0.2 eV. Each energy had a search for lower electronic states. rev-vdW-DF2's also tested for a magnet, and the other methods have spin only where it found one. In a bond or a structure the slab's atoms are marked (s) and the layer's (l), and z is from the slab's highest atom under the layer alone. Atoms count as bonded within 1.22 times the sum of their covalent radii plus 0.1 Å, and hollows of different stacking aren't told apart. Wavenumbers are with the slab held still, so by the reduced mass the stretch of a bond to one of its atoms is too low, by up to about half where that atom is much the lighter. The layer is held still too, so the stretch of a heavy atom's bond to one of its light atoms can be several times too low. The layer's copies are spectators, and whatever the equation names is added to them. Every structure has that same count, which stay whole on the slab but are arranged anew, and its energy is taken against the layer alone, as its own search arranged it, which needn't be the lowest way. What is added can squeeze the spectators into the rest of a small cell, which can cost more than on a wide face at this coverage. Only a metal atom that is added, bare or in a complex, may bond to spectators, and not if one of its ligands is their like. Any other bond to one counts as another species, and so as another step. Whether such a layer would form, or last at a process's temperature, isn't tested here.", "the_layer_alone_in_rev-vdW-DF2": {"copies_by_their_bonds": {"I to 1 Al": 5, "I to 2 Al": 3, "I to 3 Al": 2}}, "known_errors": ["Against 9 binding energies of H, O and small molecules on Ru, Rh and Ir, derived from measurements, the mean absolute error was 0.33 eV (29% of the mean size) in rev-vdW-DF2, 0.49 (43%) in r²SCAN+rVV10, 0.33 (29%) in optB88-vdW and 0.29 (25%) in RPBE. In rev-vdW-DF2, all of them were too strong. RPBE's error is mostly that of NH₃ and two alkanes, which it binds too weakly or not at all. In rev-vdW-DF2, 7 differences between them of over 0.2 eV (0.61 on average) were 25% off, and 100% had the right sign. So rev-vdW-DF2 missed our pass mark (0.2 eV and 25%, with differences under 50% off and 85% right in sign). Trends between faces are barely tested. No measured case had a halogen, a precursor or a large ligand, or was on Mo or a compound.", "That check is of clean faces. Among spectators only two values were checked, water's binding among O on Ru and CO's barrier to burning among O on Rh (with 0.44 of a layer, against the measured 0.5), and the mean absolute error was 0.18 eV (20% of the mean size) in rev-vdW-DF2, 0.33 (37%) in r²SCAN+rVV10, 0.18 (21%) in optB88-vdW and 0.27 (30%) in RPBE. These are too few for a pass.", "A lower arrangement may exist. A fragment that is no step's reactant has seldom had such a start.", "Of 161 random states and tops on covered faces, a search twice as long from another seed found one lower by over 0.1 eV for 29 (18%), by 1.12 eV at most, and only a higher one for 25. It found one for 1 of the 2 that had none.", "In 14 random cases with no spin in the narrower cells, VASP's r²SCAN+rVV10 gave the saddles' heights over their two ends within 0.008 eV of this program's on average (1.0% of their mean size), and 0.04 eV at worst."], "search": "The learned potential PET-MAD relaxed 120 starts, and then 64 changes to the lowest. Some were set aside, as one of the slab's atoms left its site (8 starts); two spectators came within bonding distance (4 starts). Another learned potential relaxed the lowest again. DFT relaxed 6 of the proposed structures.", "reaction": "I(g) → I*", "its_energy_eV": {"covered": {"rev-vdW-DF2": -1.52, "r²SCAN+rVV10": -1.51, "optB88-vdW": -1.59, "RPBE": -0.62, "range": "0.97 eV, 74% of their mean size (0.08 eV without RPBE)", "signs": "agree"}, "clean": {"rev-vdW-DF2": -2.84, "r²SCAN+rVV10": -2.98, "optB88-vdW": -2.83, "RPBE": -2.38}}, "rise_from_the_clean_face_eV": {"rev-vdW-DF2": 1.32, "r²SCAN+rVV10": 1.47, "optB88-vdW": 1.24, "RPBE": 1.76, "range": "0.52 eV, 36% of their mean size (0.23 eV without RPBE)", "signs": "agree"}, "in_rev-vdW-DF2": {"bonded": "I to 3 Al", "bonded_on_the_clean_face": "I to 2 Al", "bonds_to_the_slab_Å": {"I1–Al(s)": [2.74, 2.77, 3.1]}, "bader_charge_e": -0.66, "work_function_eV": {"the_layer_alone": 4.96, "with_it": 4.92}, "wavenumbers_cm-1": "80 95 118", "to_the_nearest_spectators_Å": ["I1–I(l) 3.57", "I1–I(l) 3.63", "I1–I(l) 3.65"], "structure_Å": "I1 0.00 0.00 1.86; Al(s) -1.37 0.89 -0.34; Al(s) -0.42 -2.03 -0.44; Al(s) 1.83 0.13 -0.21; I(l) 2.16 -2.69 2.78; I(l) -3.52 0.00 2.74; I(l) 2.11 2.91 2.49"}, "notes_on_the_results": {"doubts": ["I*, with the layer, moves an atom of the slab by about 1.59 Å, so it doesn't simply lie on the face as that was cut."]}, "run_times": ["a search for a fragment's layers with the learned potential PET-MAD (104 atoms): 2,103 s on 16 vCPUs (AMD EPYC).", "anneals by molecular dynamics, and relaxations with a learned potential, and not DFT, 2 runs (98 to 99 atoms): 121 to 122 s each on one shared H100.", "relaxations with a learned potential, and not DFT, 3 runs (98 to 99 atoms): 1 to 2 s each on one shared H100.", "rev-vdW-DF2 relaxation of a slab in our DFT code, 15 runs (98 to 99 atoms): 52 to 448 s each on 16 vCPUs (AMD EPYC, Intel Xeon).", "rev-vdW-DF2 single point on a slab in our DFT code, with a search for lower electronic states, 4 runs (98 to 99 atoms): 75 to 394 s each on 16 vCPUs (AMD EPYC, Intel Xeon).", "a search for a fragment's poses with the learned potential PET-MAD (89 atoms): 42 s on 16 vCPUs (AMD EPYC).", "a search for a fragment's poses among spectators with the learned potential PET-MAD (99 atoms): 974 s on 16 vCPUs (Intel Xeon).", "r²SCAN+rVV10 single point on a slab in our DFT code, with a search for lower electronic states, 2 runs (98 to 99 atoms): 204 to 222 s each on 16 vCPUs (AMD EPYC).", "optB88-vdW single point on a slab in our DFT code, with a search for lower electronic states, 2 runs (98 to 99 atoms): 63 to 66 s each on 16 vCPUs (AMD EPYC).", "RPBE single point on a slab in our DFT code, with a search for lower electronic states, 2 runs (98 to 99 atoms): 42 to 47 s each on 16 vCPUs (AMD EPYC).", "rev-vdW-DF2 force constants of an adsorbate by finite differences in our DFT code (99 atoms): 192 s on 16 vCPUs (AMD EPYC)."]}